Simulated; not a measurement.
{"formula": "SrHfO3", "space_group": "Pnma", "property": "point defect", "of": {"defect": "Li on Sr's site"}, "method": {"name": "DD-RSH-CAM supercell at one k-point, with the atoms relaxed from where r²SCAN left them after a search in PBEsol, and corrected for its size, with r²SCAN's changes of energy in a larger supercell of 200 atoms", "program": "VASP 6.6.1, with our DFT code for the band gap and the permittivities, and pydefect 0.10.1 for the correction", "known_error": "Four deep acceptors' levels were 0.4 to 1.2 eV deeper than measured; those tests had no larger supercell and no relaxation in the hybrid."}, "notes": ["Charges from +1 to −1 were calculated, in a supercell of 80 atoms whose images lie 11.5 Å apart. There, at one mean-value k-point, away from Γ, VASP relaxed 19 defect structures with PBEsol, and then, with r²SCAN, the best at each charge that the defect held. A relaxation stops, often at its first step in the second functional, once it is predicted to gain under 4 meV more in the first or 8 meV in the second, and that gain is counted. One that runs out of steps may have up to 50 meV left. The size correction (after Kumagai and Oba) uses a static permittivity of 27 to 31 by axis.", "This Li has no valence electron left to give once the defect's charge is −1, so at +1 the further holes are on the host's atoms. Only the nearest neighbours are listed, so longer bonds may be left out.", "The remaining notes are on the crystal's structure and ground state.", "The gap in r²SCAN is typically 20 to 30% too narrow, by our tests.", "With spin–orbit coupling a gap in r²SCAN is usually too narrow, so it needn't be nearer the real one than the gap without."], "caution": "Some of these results are doubtful; see the notes after them.", "values": {"host_band_gap_eV": 7.21, "stable_charges": [1, 0, -1], "transition_levels": [{"charges": "+1/0", "above_valence_band_eV": 1.48, "below_conduction_band_eV": 5.73}, {"charges": "0/-1", "above_valence_band_eV": 1.9, "below_conduction_band_eV": 5.31}], "capture_of_a_carrier": {"charge_before": 0, "captures": "electron", "zero_phonon_line_eV": 5.31, "relaxation_energy_eV": 1.35, "mean_phonon_energy_meV": 52, "huang_rhys_factor": 26.2, "classical_barrier_to_nonradiative_capture_eV": 2.89, "emission_peak_if_radiative_eV": 3.96, "emission_width_at_300_K_eV": 0.71}}, "structure": {"cell": {"a": 5.798, "b": 8.164, "c": 5.768}, "sites": [["Sr", "4c", 0.0264, 0.25, 0.4943], ["Hf", "4a", 0, 0, 0], ["O", "4c", 0.4849, 0.25, 0.5694], ["O", "8d", 0.2176, 0.5365, 0.7175]], "relaxed_in": "r²SCAN", "starting_structure": "a calculated one from the Materials Project"}, "ground_state": {"method": "r²SCAN", "program": "our DFT code", "energy_above_hull_meV_per_atom": 0, "magnetic_order": "none"}, "notes_on_the_results": {"notes": ["VASP then relaxed the perfect cell and three of the defect's structures in DD-RSH-CAM, on the same lattice. The perfect cell's atoms moved by up to 0.02 Å, which gained 0.02 eV, and the defect's structures were given the same moves beforehand. The valence-band top is the perfect cell's highest level, moved by r²SCAN's step from its k-point to the true top. The gap of 7.21 eV is DD-RSH-CAM's by our DFT code on r²SCAN's structure, less the 0.01 eV by which relaxing narrowed it at the cell's k-point. These values leave out spin–orbit coupling, which narrows the ground state's gap by 0.11 eV. DD-RSH-CAM's share of exact exchange falls from 100% at short range to 24% at long range, which is the inverse of the crystal's electronic permittivity, and is half way between at 0.3 Å. Where a band edge is made of d levels whose shell isn't full, DD-RSH-CAM's gap can be far too wide: by 1 to 3 eV in the monoxides from MnO to NiO (Liu et al., 2020, J. Phys.: Condens. Matter 32, 015502). In our tests it is 0.7 eV too wide in TiO₂, whose shell is empty, and in LiCoO₂, whose cobalt has no moment, it is 6.5 eV where HSE06 gives 4.2.", "With r²SCAN, VASP also relaxed the states that are stable or nearly so in a larger supercell, of 200 atoms whose images lie 15.3 Å apart, and corrected them likewise. That changed their energies by 0.00 eV at +1, +0.01 eV at 0 and 0.00 eV at −1. DD-RSH-CAM wasn't run in that cell, and its energies at those charges are given the same changes.", "As the Fermi level rises through the gap, the defect's charge goes from +1 to 0, then −1. (+1/0) lies 1.48 eV above the valence-band top and 5.73 eV below the conduction-band bottom. (0/−1) lies 1.90 eV above the valence-band top and 5.31 eV below the conduction-band bottom.", "Counting from the valence-band top, the study from r²SCAN's energies, in HSE06's gap of 5.9 eV, has (+1/0) unsettled at 0.39 eV; (0/−1) at 0.91 eV. That puts (0/−1) 4.95 eV below HSE06's conduction-band bottom. That study's energy at a charge of 0 isn't plain r²SCAN's, whose self-interaction tends to spread a carrier. The trapped hole's energy is taken from its orbital, as calculated in the same structure without that carrier.", "At a charge of −1, it has 4 O at 2.09 to 2.37 Å, where Sr had 8 O at 2.55 to 2.89 Å (of which 5 O are now 3.38 to 3.83 Å away), and lies 1.0 Å off the site. At a charge of 0, with one unpaired electron and 79% of the atoms' spin on one O, it has 3 O at 1.95 to 2.04 Å, where Sr had 8 O at 2.55 to 2.89 Å (of which 6 O are now 3.10 to 4.00 Å away), and lies 1.2 Å off the site. At a charge of +1, it has 5 O at 2.03 to 3.05 Å, where Sr had 8 O at 2.55 to 2.89 Å (of which 4 O are now 3.26 to 3.73 Å away), and lies 0.8 Å off the site, and one O atom has moved 1.4 Å off its site, and two O have formed a bond of 1.48 Å.", "The defect's own relaxation in DD-RSH-CAM gained 0.05 eV at +1, 0.06 eV at 0 and 0.01 eV at −1. With self-interaction taken out, the study in r²SCAN traps a hole 0.91 eV from the valence-band top, at a charge of 0. Methods can differ by half an eV or more on such a carrier, even on one structure.", "At a charge of 0 the defect can capture an electron from the conduction-band bottom, which frees 5.31 eV. The atoms then move, by 4.5 amu^½ Å in mass-weighted distance, and give 1.35 eV to phonons, so the emission peaks at 3.96 eV. Of that relaxation, 0.39 eV is the correction for the cell's size, mostly for the ions' polarisation beyond it. The motion and its forces are only those within the cell. By the forces that set off that motion, the phonons' mean energy is 52 meV, and so the Huang–Rhys factor is 26. That makes the band 0.62 eV wide at half its height in the cold, and 0.71 eV at 300 K. The two states' parabolas cross 2.9 eV up, which is the classical barrier to capture without light. Any error in DD-RSH-CAM's gap passes into these energies. Stiff modes rule the phonons' mean energy, so the Huang–Rhys factor is a lower bound. This hybrid's light wasn't checked against measurement.", "In the study in r²SCAN, the last hole at a charge of +1 is bound hardly more deeply, if at all, than one that traps itself in the perfect crystal, which gains 0.55 eV with its self-interaction avoided. So it may belong or pass to the host, and that charge may not be stable."]}, "run_times": {"this_property": ["Our DFT code, r²SCAN DFPT permittivity and Born charges with their ground state (20 atoms, 36 k-points, further k-points of its own for the field's response): 71 s on 4 vCPUs (AMD EPYC).", "Our DFT code, RPA@r²SCAN dielectric matrix at one q-point with its ground state (20 atoms, 2 k-points, 1,139 empty bands, 150 eV screening cutoff): 16 s on 16 vCPUs (AMD EPYC).", "Our DFT code, DD-RSH-CAM single point (20 atoms, 24 k-points): 60 s on 16 vCPUs (AMD EPYC).", "Our DFT code, DD-RSH-CAM's screened stand-in single point with band energies (20 atoms, 24 k-points, bands at 5 k-points): 2.7 min on 16 vCPUs (Intel Xeon).", "Our DFT code, r²SCAN single point (20 atoms, 36 k-points): 7 s on 4 vCPUs (AMD EPYC 9R45).", "Our DFT code, HSE06 single point with band energies (20 atoms, 24 k-points, bands at 5 k-points): 2.0 min on 16 vCPUs (AMD EPYC).", "Our DFT code, r²SCAN single point with band energies (20 atoms, 64 k-points, bands at 4 k-points): 17 s on 4 vCPUs (AMD EPYC).", "Our DFT code, r²SCAN DFPT Γ-point phonons, permittivity and Born charges with their ground state (20 atoms, 36 k-points, further k-points of its own for the field's response): 66 s on 16 vCPUs (AMD EPYC).", "pydefect, finite-size charge corrections, 35 runs: 2 to 4 s each on 4 vCPUs, summing to 89 s.", "Its runs, timed or not, include those on the perfect crystal, and the semilocal search for the defect's structures."]}}